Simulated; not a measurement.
{"material": "amorphous Ta₁O₂.₁₄N₀.₂₄ on InAs", "family": "amorphous insulators on silicon, germanium and other cubic channels", "design": {"channel": "InAs", "host": "Ta", "guest": null, "share": 0.5, "nitrogen": 0.1}, "what": "one periodic stack of amorphous Ta₁O₂.₁₄N₀.₂₄ and InAs(001), with two interfaces", "formula": "In48Ta44As40N12O104", "method": "A stack is periodic, with two abrupt interfaces on InAs(001), and has no native oxide, interlayer, hydrogen or fixed charge. Both of the channel's faces end in In. The insulator has just enough extra anions to take the electrons of the faces' cut bonds. The insulator was melted and quenched between the faces by the learned potential PET-MAD, with every mass set to 25 u, under restraints that keep the channel whole, its back bonds free of anions, the anions apart and the film unpolarised. Then r²SCAN relaxed it for up to about eight steps at one k-point, with the channel's inner planes held, and lined up the two sides by the potentials at their atoms. The insulator's edges are medians over 6 cells of the glass alone, which PET-MAD quenched and r²SCAN relaxed. They are from PBE0 with 1/ε∞ of exact exchange, in one snapshot of PET-MAD's zero-point and 300 K vibrations. The channel's edges are HSE06's at r²SCAN's lattice, with the valence edge raised as spin–orbit coupling raises r²SCAN's. The code is our DFT code, but for the channel's lattice and spin–orbit shift and the glass's ε∞, which are VASP's.", "check_against_measurements": {"summary": "This method failed its check, against internal photoemission from one group on 12 channels and photoemission from seven groups on silicon. Between channels, a change in the insulator's conduction edge over the channel's valence edge was 0.68 eV off (root mean square), where 0.5 was allowed and predicting no change gives 0.70. A change of insulator was 0.69 eV off for electrons, against 0.64, and 0.87 for holes, against 0.92. Without silica, both were about twice as far off as predicting no change. Against internal photoemission, the conduction edges of insulators other than silica lay 0.5 eV too low on silicon, on average, and 0.5 eV too high on germanium. Barriers for holes were 0.7 eV too high on average, and Al₂O₃'s and HfO₂'s on silicon 0.9 to 2.3 eV too high. Nine of the alloy channels weren't compared, SiGe among them. The channel's gap, which the barrier for electrons subtracts, is unchecked, as are the density, the permittivity and the bonds.", "properties": {}}, "caveats": ["The potential feels no long-range field, and it sets where the ions near the interface end up, and so the interface's dipole. Melting eight pairs again in r²SCAN moved their mean barriers by up to 0.7 eV, and the standard errors leave that out.", "A stack has a gap if r²SCAN gives it over 0.3 eV at its one k-point. The others are averaged in, and the mean is unsound if they are the majority.", "By our own rule, a cell is partly crystallised if its cations' strongest Bragg peak is over half a perfect crystal's. Glassy ones have 0.15 to 0.4 of it, and some lie between.", "The hybrid's gaps of these glasses can miss those of real films by about 2 eV either way. Silica's is 9.9 eV against a measured 8.9 (Afanas'ev and Stesmans, 2000)."], "this_stack": {"electron_barrier_ev": 2.658, "hole_barrier_ev": 1.887, "r2scan_gap_at_one_k_point_ev": 1.24}, "mean_of_all_stacks": {"electron_barrier_ev": 2.483, "hole_barrier_ev": 2.064, "percent_with_a_gap": 100.0}, "partly_crystallised": false, "strongest_bragg_peak_of_the_cations": 0.216, "mean_atom_of_the_channel_faces": {"bonds_to_insulator_anions": 2.375, "bonds_to_insulator_cations": 0.125, "bonds_along_the_face": 0.0, "share_with_under_four_bonds": 0.062}, "largest_force_left_ev_angstrom": 0.347, "quench_ps": 14.1, "structure_from_learned_potential": {"lattice_angstrom": [[12.219, 0.0, 0.0], [0.0, 12.219, 0.0], [0.0, 0.0, 33.422]], "sites_fractional": [["In", 0.0517, 0.0374, 0.4638], ["In", 0.2242, 0.2764, 0.4651], ["In", 0.9618, 0.4762, 0.4508], ["In", 0.2312, 0.7935, 0.4672], ["In", 0.5118, 0.0325, 0.4541], ["In", 0.7674, 0.2813, 0.4428], ["In", 0.5349, 0.5459, 0.4678], ["In", 0.7352, 0.7451, 0.4501], ["As", 0.1216, 0.3863, 0.4092], ["As", 0.3692, 0.1515, 0.4138], ["As", 0.1292, 0.8954, 0.4084], ["As", 0.371, 0.6427, 0.4222], ["As", 0.6108, 0.3901, 0.4078], ["As", 0.8863, 0.1231, 0.4136], ["As", 0.6239, 0.89, 0.4101], ["As", 0.8717, 0.6291, 0.4075], ["In", 0.0008, 0.2495, 0.3648], ["In", 0.2636, 0.0129, 0.3651], ["In", 0.0075, 0.758, 0.3653], ["In", 0.262, 0.5124, 0.3683], ["In", 0.5012, 0.2526, 0.3641], ["In", 0.7579, 0.0077, 0.3651], ["In", 0.4963, 0.7503, 0.3679], ["In", 0.7465, 0.4987, 0.3629], ["As", 0.125, 0.125, 0.3199], ["As", 0.375, 0.375, 0.3199], ["As", 0.125, 0.625, 0.3199], ["As", 0.375, 0.875, 0.3199], ["As", 0.625, 0.125, 0.3199], ["As", 0.875, 0.375, 0.3199], ["As", 0.625, 0.625, 0.3199], ["As", 0.875, 0.875, 0.3199], ["In", 0.0, 0.0, 0.2742], ["In", 0.25, 0.25, 0.2742], ["In", 0.0, 0.5, 0.2742], ["In", 0.25, 0.75, 0.2742], ["In", 0.5, 0.0, 0.2742], ["In", 0.75, 0.25, 0.2742], ["In", 0.5, 0.5, 0.2742], ["In", 0.75, 0.75, 0.2742], ["As", 0.125, 0.375, 0.2285], ["As", 0.375, 0.125, 0.2285], ["As", 0.125, 0.875, 0.2285], ["As", 0.375, 0.625, 0.2285], ["As", 0.625, 0.375, 0.2285], ["As", 0.875, 0.125, 0.2285], ["As", 0.625, 0.875, 0.2285], ["As", 0.875, 0.625, 0.2285], ["In", 0.0, 0.25, 0.1828], ["In", 0.25, 0.0, 0.1828], ["In", 0.0, 0.75, 0.1828], ["In", 0.25, 0.5, 0.1828], ["In", 0.5, 0.25, 0.1828], ["In", 0.75, 0.0, 0.1828], ["In", 0.5, 0.75, 0.1828], ["In", 0.75, 0.5, 0.1828], ["As", 0.125, 0.125, 0.1371], ["As", 0.375, 0.375, 0.1371], ["As", 0.125, 0.625, 0.1371], ["As", 0.375, 0.875, 0.1371], ["As", 0.625, 0.125, 0.1371], ["As", 0.875, 0.375, 0.1371], ["As", 0.625, 0.625, 0.1371], ["As", 0.875, 0.875, 0.1371], ["In", 0.9981, 0.0035, 0.0931], ["In", 0.242, 0.2574, 0.0941], ["In", 0.0061, 0.4972, 0.0885], ["In", 0.2508, 0.7489, 0.0892], ["In", 0.5077, 0.99, 0.0927], ["In", 0.743, 0.2595, 0.093], ["In", 0.5032, 0.4983, 0.0895], ["In", 0.7562, 0.7426, 0.0912], ["As", 0.1179, 0.357, 0.042], ["As", 0.3725, 0.1245, 0.0567], ["As", 0.1292, 0.8933, 0.0466], ["As", 0.3751, 0.6192, 0.0418], ["As", 0.6165, 0.3619, 0.0425], ["As", 0.8813, 0.1411, 0.051], ["As", 0.635, 0.8684, 0.0463], ["As", 0.8843, 0.6298, 0.0403], ["In", 0.9895, 0.2235, 0.9887], ["In", 0.2475, 0.0346, 0.002], ["In", 0.0033, 0.7845, 0.9991], ["In", 0.2767, 0.4506, 0.0033], ["In", 0.4875, 0.2026, 0.9986], ["In", 0.7504, 0.0234, 0.0094], ["In", 0.5124, 0.7436, 0.9998], ["In", 0.7714, 0.4707, 0.0046], ["O", 0.4494, 0.8711, 0.5785], ["O", 0.8764, 0.8626, 0.8767], ["O", 0.6187, 0.079, 0.5071], ["N", 0.4435, 0.0358, 0.8141], ["O", 0.7373, 0.3234, 0.5646], ["O", 0.1905, 0.3221, 0.734], ["O", 0.6901, 0.6459, 0.7892], ["O", 0.374, 0.5555, 0.5656], ["O", 0.7494, 0.0044, 0.9188], ["O", 0.0775, 0.6235, 0.6419], ["O", 0.4857, 0.5386, 0.8235], ["Ta", 0.9554, 0.205, 0.8647], ["Ta", 0.6534, 0.7904, 0.7662], ["O", 0.8972, 0.6754, 0.8408], ["O", 0.2708, 0.4347, 0.4925], ["Ta", 0.4064, 0.1384, 0.8531], ["Ta", 0.8204, 0.9574, 0.6963], ["Ta", 0.8662, 0.1879, 0.7554], ["Ta", 0.9729, 0.6675, 0.7919], ["Ta", 0.5327, 0.9881, 0.5481], ["O", 0.6092, 0.6926, 0.4921], ["O", 0.5764, 0.4673, 0.5384], ["Ta", 0.6957, 0.732, 0.5411], ["O", 0.1153, 0.3766, 0.8101], ["O", 0.99, 0.2144, 0.5836], ["O", 0.6685, 0.2849, 0.4952], ["O", 0.115, 0.9796, 0.7299], ["Ta", 0.6439, 0.1178, 0.9252], ["O", 0.9723, 0.9479, 0.5071], ["Ta", 0.7902, 0.3195, 0.9284], ["Ta", 0.1229, 0.8569, 0.7653], ["O", 0.7052, 0.4454, 0.9417], ["O", 0.42, 0.5514, 0.7316], ["Ta", 0.2457, 0.3573, 0.8388], ["N", 0.0149, 0.5196, 0.7035], ["O", 0.156, 0.5946, 0.5602], ["O", 0.6426, 0.411, 0.7755], ["Ta", 0.3161, 0.3455, 0.6314], ["O", 0.1416, 0.7008, 0.9748], ["O", 0.7407, 0.8509, 0.8118], ["N", 0.1084, 0.2036, 0.8735], ["O", 0.4745, 0.6023, 0.6426], ["O", 0.9059, 0.6969, 0.7418], ["O", 0.4936, 0.0567, 0.6431], ["O", 0.2813, 0.7347, 0.6034], ["O", 0.3422, 0.4089, 0.6815], ["O", 0.754, 0.7375, 0.5958], ["O", 0.2798, 0.5084, 0.8578], ["O", 0.3069, 0.6758, 0.9092], ["O", 0.983, 0.3072, 0.6611], ["O", 0.465, 0.3854, 0.6133], ["Ta", 0.1049, 0.9345, 0.674], ["O", 0.2009, 0.9608, 0.4953], ["O", 0.7166, 0.2222, 0.8903], ["N", 0.988, 0.87, 0.7945], ["O", 0.754, 0.2042, 0.9631], ["Ta", 0.2983, 0.0423, 0.5283], ["O", 0.0072, 0.7607, 0.5681], ["O", 0.2007, 0.5186, 0.7484], ["O", 0.2892, 0.3497, 0.5731], ["O", 0.2961, 0.08, 0.89], ["O", 0.8537, 0.1605, 0.5246], ["O", 0.9248, 0.2255, 0.8111], ["Ta", 0.7402, 0.4421, 0.5216], ["N", 0.8197, 0.7651, 0.5054], ["N", 0.8807, 0.0991, 0.7074], ["N", 0.2994, 0.1965, 0.6402], ["Ta", 0.2261, 0.4598, 0.5439], ["O", 0.1422, 0.147, 0.9676], ["O", 0.8356, 0.053, 0.7859], ["Ta", 0.9027, 0.7152, 0.8961], ["O", 0.517, 0.8344, 0.7856], ["O", 0.6074, 0.0707, 0.9799], ["Ta", 0.4362, 0.3438, 0.9174], ["O", 0.775, 0.6536, 0.9141], ["O", 0.9038, 0.3369, 0.8894], ["O", 0.4872, 0.2665, 0.8679], ["O", 0.3879, 0.0843, 0.9652], ["O", 0.7241, 0.2365, 0.7494], ["O", 0.1081, 0.7817, 0.7106], ["Ta", 0.3155, 0.4199, 0.7394], ["O", 0.0865, 0.3866, 0.5386], ["O", 0.487, 0.4857, 0.9088], ["O", 0.1066, 0.8357, 0.6309], ["O", 0.8923, 0.3636, 0.9724], ["O", 0.2949, 0.2117, 0.826], ["Ta", 0.15, 0.0966, 0.9123], ["O", 0.9616, 0.3092, 0.7423], ["O", 0.296, 0.3245, 0.8957], ["Ta", 0.3952, 0.7311, 0.5654], ["O", 0.0721, 0.732, 0.4837], ["O", 0.7967, 0.1669, 0.6279], ["Ta", 0.6063, 0.3252, 0.7261], ["Ta", 0.9075, 0.9777, 0.9224], ["N", 0.7841, 0.5701, 0.5505], ["O", 0.0632, 0.9736, 0.9043], ["N", 0.431, 0.9696, 0.5053], ["Ta", 0.7947, 0.5915, 0.6085], ["O", 0.2966, 0.181, 0.5091], ["Ta", 0.9848, 0.2702, 0.5259], ["Ta", 0.1729, 0.6252, 0.9299], ["O", 0.4642, 0.3119, 0.7379], ["O", 0.6163, 0.4594, 0.6969], ["O", 0.1984, 0.4892, 0.9492], ["N", 0.8832, 0.3752, 0.494], ["O", 0.2529, 0.8962, 0.7926], ["Ta", 0.6375, 0.113, 0.6408], ["O", 0.3586, 0.7221, 0.8271], ["O", 0.647, 0.8785, 0.5466], ["O", 0.2435, 0.9451, 0.9459], ["Ta", 0.3912, 0.6185, 0.863], ["O", 0.6197, 0.2271, 0.6783], ["Ta", 0.3377, 0.0584, 0.6242], ["Ta", 0.9815, 0.6775, 0.6925], ["Ta", 0.3903, 0.9589, 0.9283], ["Ta", 0.9451, 0.1774, 0.6349], ["O", 0.9781, 0.5196, 0.7857], ["Ta", 0.525, 0.5846, 0.6947], ["O", 0.1194, 0.7024, 0.7864], ["O", 0.9187, 0.488, 0.6146], ["O", 0.3368, 0.3939, 0.7956], ["N", 0.0712, 0.197, 0.4891], ["O", 0.8632, 0.66, 0.6583], ["O", 0.3869, 0.3481, 0.9734], ["O", 0.2355, 0.0208, 0.5807], ["Ta", 0.6282, 0.581, 0.9151], ["O", 0.3902, 0.8895, 0.8745], ["N", 0.7317, 0.8897, 0.7338], ["O", 0.9496, 0.14, 0.9279], ["O", 0.5464, 0.6732, 0.5679], ["Ta", 0.6306, 0.5211, 0.8131], ["O", 0.602, 0.6299, 0.9668], ["O", 0.6623, 0.5231, 0.6181], ["O", 0.5477, 0.2517, 0.9417], ["O", 0.2539, 0.9726, 0.6622], ["O", 0.5377, 0.6724, 0.8848], ["O", 0.9402, 0.8666, 0.6819], ["Ta", 0.969, 0.801, 0.5155], ["O", 0.5125, 0.0593, 0.9001], ["Ta", 0.5177, 0.5137, 0.5888], ["O", 0.0368, 0.633, 0.9013], ["O", 0.4226, 0.0854, 0.5715], ["O", 0.7044, 0.5064, 0.4729], ["O", 0.6329, 0.1099, 0.5818], ["O", 0.4603, 0.8523, 0.9572], ["Ta", 0.0312, 0.454, 0.6511], ["Ta", 0.8652, 0.9377, 0.8202], ["O", 0.5962, 0.7035, 0.718], ["O", 0.1703, 0.4187, 0.6318], ["O", 0.8973, 0.0545, 0.8616], ["O", 0.9438, 0.8078, 0.9409], ["Ta", 0.7111, 0.1903, 0.5371], ["O", 0.8947, 0.9737, 0.9787], ["O", 0.0341, 0.0538, 0.6473], ["Ta", 0.0737, 0.4146, 0.7548], ["Ta", 0.3955, 0.8896, 0.8179], ["Ta", 0.128, 0.7076, 0.5993], ["O", 0.3284, 0.7504, 0.5172], ["O", 0.7092, 0.9866, 0.6566], ["O", 0.688, 0.5004, 0.8638]]}, "structure_after_r2scan": {"lattice_angstrom": [[12.219, 0.0, 0.0], [0.0, 12.219, 0.0], [0.0, 0.0, 33.422]], "sites_fractional": [["In", 0.0294, 0.0345, 0.4577], ["In", 0.2094, 0.2556, 0.4699], ["In", 0.9648, 0.4656, 0.4566], ["In", 0.2338, 0.7721, 0.4679], ["In", 0.5051, 0.0168, 0.4555], ["In", 0.7614, 0.2838, 0.4483], ["In", 0.5441, 0.5469, 0.4561], ["In", 0.7461, 0.7489, 0.4514], ["As", 0.1208, 0.376, 0.412], ["As", 0.3697, 0.1468, 0.4163], ["As", 0.1343, 0.8911, 0.4103], ["As", 0.3696, 0.6373, 0.4198], ["As", 0.616, 0.3867, 0.4052], ["As", 0.8731, 0.1267, 0.4122], ["As", 0.6256, 0.8847, 0.4105], ["As", 0.8769, 0.6213, 0.4104], ["In", 0.9982, 0.2486, 0.3654], ["In", 0.2632, 0.0121, 0.3661], ["In", 0.0076, 0.7574, 0.3669], ["In", 0.2554, 0.5055, 0.3686], ["In", 0.4966, 0.2478, 0.3646], ["In", 0.7537, 0.0044, 0.3645], ["In", 0.496, 0.7494, 0.3674], ["In", 0.7518, 0.502, 0.3628], ["As", 0.125, 0.125, 0.3199], ["As", 0.375, 0.375, 0.3199], ["As", 0.125, 0.625, 0.3199], ["As", 0.375, 0.875, 0.3199], ["As", 0.625, 0.125, 0.3199], ["As", 0.875, 0.375, 0.3199], ["As", 0.625, 0.625, 0.3199], ["As", 0.875, 0.875, 0.3199], ["In", 0.0, 0.0, 0.2742], ["In", 0.25, 0.25, 0.2742], ["In", 0.0, 0.5, 0.2742], ["In", 0.25, 0.75, 0.2742], ["In", 0.5, 0.0, 0.2742], ["In", 0.75, 0.25, 0.2742], ["In", 0.5, 0.5, 0.2742], ["In", 0.75, 0.75, 0.2742], ["As", 0.125, 0.375, 0.2285], ["As", 0.375, 0.125, 0.2285], ["As", 0.125, 0.875, 0.2285], ["As", 0.375, 0.625, 0.2285], ["As", 0.625, 0.375, 0.2285], ["As", 0.875, 0.125, 0.2285], ["As", 0.625, 0.875, 0.2285], ["As", 0.875, 0.625, 0.2285], ["In", 0.0, 0.25, 0.1828], ["In", 0.25, 0.0, 0.1828], ["In", 0.0, 0.75, 0.1828], ["In", 0.25, 0.5, 0.1828], ["In", 0.5, 0.25, 0.1828], ["In", 0.75, 0.0, 0.1828], ["In", 0.5, 0.75, 0.1828], ["In", 0.75, 0.5, 0.1828], ["As", 0.125, 0.125, 0.1371], ["As", 0.375, 0.375, 0.1371], ["As", 0.125, 0.625, 0.1371], ["As", 0.375, 0.875, 0.1371], ["As", 0.625, 0.125, 0.1371], ["As", 0.875, 0.375, 0.1371], ["As", 0.625, 0.625, 0.1371], ["As", 0.875, 0.875, 0.1371], ["In", 0.0005, 0.001, 0.0924], ["In", 0.2396, 0.2593, 0.0939], ["In", 0.0056, 0.4963, 0.088], ["In", 0.2497, 0.7478, 0.089], ["In", 0.5067, 0.9904, 0.0929], ["In", 0.744, 0.2576, 0.0921], ["In", 0.5041, 0.4963, 0.0891], ["In", 0.7574, 0.7395, 0.0908], ["As", 0.107, 0.3482, 0.0414], ["As", 0.3695, 0.1233, 0.0574], ["As", 0.1269, 0.8874, 0.0448], ["As", 0.3681, 0.611, 0.0418], ["As", 0.614, 0.3566, 0.0415], ["As", 0.8777, 0.1335, 0.0495], ["As", 0.6266, 0.8602, 0.0468], ["As", 0.8816, 0.6235, 0.0389], ["In", 0.9741, 0.2097, 0.9844], ["In", 0.2414, 0.0356, 0.0024], ["In", 0.994, 0.7808, 0.9977], ["In", 0.2678, 0.4417, 0.0038], ["In", 0.4848, 0.1958, 0.9986], ["In", 0.7461, 0.0081, 0.0103], ["In", 0.5027, 0.7356, 0.0003], ["In", 0.7737, 0.458, 0.0036], ["O", 0.453, 0.8401, 0.5781], ["O", 0.866, 0.8405, 0.8744], ["O", 0.6161, 0.05, 0.5072], ["N", 0.4411, 0.0273, 0.8162], ["O", 0.7778, 0.2823, 0.563], ["O", 0.1858, 0.303, 0.7374], ["O", 0.6878, 0.62, 0.7895], ["O", 0.3725, 0.5337, 0.5733], ["O", 0.74, 0.9902, 0.9174], ["O", 0.0845, 0.5907, 0.6397], ["O", 0.4811, 0.5324, 0.8229], ["Ta", 0.9472, 0.1794, 0.8633], ["Ta", 0.6424, 0.766, 0.7673], ["O", 0.8882, 0.6562, 0.8383], ["O", 0.2323, 0.4092, 0.5007], ["Ta", 0.3943, 0.1303, 0.8542], ["Ta", 0.8241, 0.9513, 0.7111], ["Ta", 0.8711, 0.1802, 0.7522], ["Ta", 0.9727, 0.6522, 0.7909], ["Ta", 0.5316, 0.9588, 0.5489], ["O", 0.6179, 0.6805, 0.4878], ["O", 0.5912, 0.4148, 0.5587], ["Ta", 0.6982, 0.7044, 0.5406], ["O", 0.1169, 0.3677, 0.8112], ["O", 0.9768, 0.1707, 0.5853], ["O", 0.6605, 0.2581, 0.5001], ["O", 0.1128, 0.965, 0.7333], ["Ta", 0.6385, 0.1078, 0.9246], ["O", 0.9591, 0.922, 0.4949], ["Ta", 0.7798, 0.3128, 0.9241], ["Ta", 0.1242, 0.8407, 0.7698], ["O", 0.6952, 0.4354, 0.9434], ["O", 0.4257, 0.5191, 0.7255], ["Ta", 0.2502, 0.3535, 0.8363], ["N", 0.0249, 0.5012, 0.7019], ["O", 0.1459, 0.5729, 0.5639], ["O", 0.6212, 0.3811, 0.7784], ["Ta", 0.3107, 0.3164, 0.6302], ["O", 0.1331, 0.6988, 0.9726], ["O", 0.7331, 0.8308, 0.8121], ["N", 0.0962, 0.1639, 0.8699], ["O", 0.4641, 0.5918, 0.6441], ["O", 0.9217, 0.6756, 0.7387], ["O", 0.4977, 0.0215, 0.6433], ["O", 0.2737, 0.7302, 0.6009], ["O", 0.3032, 0.3892, 0.6794], ["O", 0.7518, 0.7237, 0.5958], ["O", 0.2789, 0.5026, 0.8568], ["O", 0.3049, 0.6682, 0.9094], ["O", 0.9921, 0.2828, 0.6592], ["O", 0.4612, 0.3661, 0.6237], ["Ta", 0.1063, 0.9148, 0.6791], ["O", 0.1967, 0.9139, 0.5039], ["O", 0.7067, 0.2108, 0.8877], ["N", 0.9834, 0.8447, 0.7963], ["O", 0.7563, 0.1949, 0.9586], ["Ta", 0.2925, 0.0084, 0.5306], ["O", 0.0288, 0.7718, 0.5664], ["O", 0.2055, 0.5034, 0.7488], ["O", 0.2984, 0.3206, 0.572], ["O", 0.2859, 0.0663, 0.8901], ["O", 0.847, 0.1182, 0.5184], ["O", 0.9215, 0.1929, 0.8081], ["Ta", 0.7336, 0.4142, 0.5304], ["N", 0.8306, 0.7321, 0.5083], ["N", 0.8876, 0.1049, 0.7014], ["N", 0.3023, 0.1668, 0.6415], ["Ta", 0.196, 0.4239, 0.5534], ["O", 0.1282, 0.134, 0.9662], ["O", 0.8451, 0.0144, 0.7708], ["Ta", 0.8961, 0.6936, 0.8937], ["O", 0.5091, 0.8207, 0.7861], ["O", 0.6075, 0.0665, 0.98], ["Ta", 0.4258, 0.3348, 0.9181], ["O", 0.77, 0.6301, 0.9128], ["O", 0.901, 0.3142, 0.8878], ["O", 0.477, 0.2573, 0.8684], ["O", 0.3819, 0.0782, 0.9659], ["O", 0.7251, 0.2179, 0.7504], ["O", 0.1205, 0.7668, 0.7168], ["Ta", 0.314, 0.3971, 0.7373], ["O", 0.0593, 0.3546, 0.548], ["O", 0.4768, 0.4772, 0.9096], ["O", 0.076, 0.784, 0.6459], ["O", 0.8868, 0.3549, 0.9682], ["O", 0.2867, 0.2013, 0.8251], ["Ta", 0.1344, 0.067, 0.9129], ["O", 0.9575, 0.3042, 0.7416], ["O", 0.2871, 0.315, 0.8945], ["Ta", 0.3962, 0.7003, 0.565], ["O", 0.0739, 0.7035, 0.4815], ["O", 0.7895, 0.1477, 0.6294], ["Ta", 0.5985, 0.2982, 0.7275], ["Ta", 0.8949, 0.9511, 0.9205], ["N", 0.7764, 0.5463, 0.5572], ["O", 0.0507, 0.9419, 0.9026], ["N", 0.4283, 0.9438, 0.5056], ["Ta", 0.7884, 0.5824, 0.6142], ["O", 0.2816, 0.1438, 0.5088], ["Ta", 0.9628, 0.2366, 0.5306], ["Ta", 0.1689, 0.6189, 0.9292], ["O", 0.4515, 0.2875, 0.7331], ["O", 0.6223, 0.4265, 0.6985], ["O", 0.1945, 0.4845, 0.9499], ["N", 0.8753, 0.3573, 0.4951], ["O", 0.2488, 0.8906, 0.7972], ["Ta", 0.6428, 0.084, 0.6438], ["O", 0.3519, 0.7142, 0.8272], ["O", 0.6465, 0.8501, 0.5442], ["O", 0.232, 0.9423, 0.9453], ["Ta", 0.389, 0.6129, 0.8632], ["O", 0.6146, 0.1949, 0.6812], ["Ta", 0.3414, 0.0276, 0.626], ["Ta", 0.0013, 0.6679, 0.6883], ["Ta", 0.3827, 0.9539, 0.9288], ["Ta", 0.9392, 0.148, 0.6405], ["O", 0.9782, 0.5028, 0.7859], ["Ta", 0.5361, 0.5586, 0.692], ["O", 0.1209, 0.6867, 0.7901], ["O", 0.9064, 0.4703, 0.6206], ["O", 0.3454, 0.3825, 0.7943], ["N", 0.0577, 0.1781, 0.4924], ["O", 0.8761, 0.658, 0.6576], ["O", 0.3782, 0.3379, 0.9738], ["O", 0.2356, 0.9902, 0.5844], ["Ta", 0.6206, 0.5683, 0.9157], ["O", 0.3914, 0.8774, 0.8764], ["N", 0.714, 0.8636, 0.735], ["O", 0.947, 0.1096, 0.9247], ["O", 0.5485, 0.6403, 0.5648], ["Ta", 0.6233, 0.4979, 0.814], ["O", 0.5923, 0.6264, 0.9655], ["O", 0.6543, 0.5276, 0.6313], ["O", 0.5423, 0.2442, 0.9411], ["O", 0.2532, 0.9383, 0.6634], ["O", 0.5381, 0.6621, 0.8831], ["O", 0.9384, 0.8634, 0.6946], ["Ta", 0.9779, 0.7837, 0.5128], ["O", 0.5044, 0.0507, 0.9014], ["Ta", 0.5109, 0.4931, 0.597], ["O", 0.0345, 0.6208, 0.8992], ["O", 0.4204, 0.0543, 0.5726], ["O", 0.6792, 0.4752, 0.4841], ["O", 0.6361, 0.0757, 0.5827], ["O", 0.4469, 0.8483, 0.9598], ["Ta", 0.0312, 0.4321, 0.6494], ["Ta", 0.8576, 0.9155, 0.8176], ["O", 0.5928, 0.6767, 0.719], ["O", 0.1636, 0.3939, 0.6203], ["O", 0.8813, 0.031, 0.8571], ["O", 0.9287, 0.7877, 0.9393], ["Ta", 0.7113, 0.1546, 0.5374], ["O", 0.885, 0.9505, 0.9776], ["O", 0.0385, 0.0257, 0.6486], ["Ta", 0.0746, 0.4086, 0.7534], ["Ta", 0.3941, 0.8809, 0.82], ["Ta", 0.1273, 0.6935, 0.5994], ["O", 0.3371, 0.7145, 0.5161], ["O", 0.7205, 0.9714, 0.6667], ["O", 0.6766, 0.4741, 0.8652]]}, "definitions": "The barrier for holes is the channel's valence edge less the insulator's, and that for electrons is the insulator's conduction edge less the channel's. By our own rule, the glass's valence edge passes over one filled level for every 20 anions, which in oxides usually puts it 0.2 to 0.7 eV under the highest, and with nitrogen can put it further. Its conduction edge passes over up to as many empty levels that are spread over fewer than ten atoms.", "run_times": ["r²SCAN and HSE06 on the channel's crystal in our DFT code (8 atoms): 52 s on 16 vCPUs (AMD EPYC).", "melt, quench and vibrations of the glass with PET-MAD, 6 runs (98 atoms): 808 to 2,066 s each on 4 vCPUs (AMD EPYC, Intel Xeon).", "r²SCAN relaxation of the glass in our DFT code, 6 runs (98 atoms): 106 to 384 s each on 16 vCPUs (AMD EPYC).", "levels of the glass in our DFT code, once with HSE06 and twice with dielectric-dependent PBE0, 6 runs (98 atoms): 179 to 394 s each on 16 vCPUs (AMD EPYC).", "melt and quench of the insulator on the channel with PET-MAD, 10 runs (248 atoms): 438 to 1,393 s each on 16 vCPUs (AMD EPYC, Intel Xeon).", "r²SCAN relaxation of the stack in our DFT code, 10 runs (248 atoms): 301 to 1,187 s each on 16 vCPUs (AMD EPYC, Intel Xeon)."]}